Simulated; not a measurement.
{"formula": "Ba8Sr2Ga", "space_group": "C2/m", "property": "orbital make-up of the electronic states", "method": {"name": "r²SCAN, with Löwdin's projections of the states", "program": "our DFT code", "known_error": "In our tests on 61 crystals, our DFT code and VASP agreed within 0.05 eV on a centre and 1 point on a share nine times in ten, but another choice of orbitals often changes a share by 10 to 60% of itself, and typically moves a centre by 0.1 eV, or by 0.3 for an early metal's d and 0.7 for a metal's p."}, "notes": ["Our DFT code projects the states on free atoms' orbitals, made orthogonal by Löwdin's method, and our own script averages over energy, so counts and shares are approximate.", "A shell's centre is the mean energy of the middle 80% of its filled states, over all its element's atoms, and its marks are the means around their 10% and 90% points. Its count includes its share of the bonds, so a formally empty shell has one too.", "Energies are from the Fermi level, and states are counted down to −17 eV. A shell may have gaps between its marks, so its centre is a mean and needn't be a level. Weight in a distant band can pull a mark far out, and the centre too.", "Densities of states are of both spins, and are converged to about 5%, except beside narrow peaks and in dips. Those at the Fermi level are averaged over about 0.1 eV, so beside a steep edge they take in its tail.", "The rest of the states lies in shells that aren't named, such as most elements' outer s, or in no orbital, as between the atoms. Most metals' empty p shells aren't projected on, so their neighbours' counts and shares take in part of that weight.", "The empty d shells of Ba and Sr are projected on for the shares, and not for the counts.", "The d shells of Ba and Sr are wide enough to take in part of the neighbours' states, so their weight at the Fermi level can be too high.", "These states are calculated without spin–orbit coupling, which would split Ba 5p."], "caution": "The crystal's structure or ground state is in some doubt; see the notes after the results.", "values": {"filled_shells": {"Ba 5p": {"electrons_per_atom": 6.0, "centre_eV": -14.68, "lower_mark_eV": -14.9, "upper_mark_eV": -14.4}, "Ga 4s": {"electrons_per_atom": 1.8, "centre_eV": -5.49, "lower_mark_eV": -5.8, "upper_mark_eV": -3.9}, "Ga 4p": {"electrons_per_atom": 3.4, "centre_eV": -0.9, "lower_mark_eV": -2.8, "upper_mark_eV": -0.3}}, "states_at_the_fermi_level_per_eV_per_atom": 0.85, "mean_states_per_eV_per_atom_in_ranges_from_the_fermi_level": {"−1.5 to 0 eV": 1.01, "−0.3 to 0 eV": 0.9, "0 to 0.3 eV": 1.07, "0 to 1.5 eV": 1.69}, "shares_at_the_fermi_level_percent": {"Ba 5d": 64, "Sr 4d": 13, "Ga 4p": 5, "the rest": 17}, "states_at_the_fermi_level_per_eV_per_atom_of_its_element": {"Ba 5d": 0.75, "Sr 4d": 0.61, "Ga 4s": 0.017, "Ga 4p": 0.5}}, "structure": {"cell": {"a": 23.022, "b": 6.43, "c": 8.635, "beta": 94.74}, "sites": [["Ba", "4i", 0.0877, 0, 0.3561], ["Ba", "4i", 0.1293, 0, 0.858], ["Ba", "4i", 0.3138, 0, 0.8704], ["Ba", "4i", 0.4814, 0, 0.2156], ["Sr", "4i", 0.2878, 0, 0.375], ["Ga", "2a", 0, 0, 0]], "relaxed_in": "r²SCAN", "starting_structure": "a calculated one from the Alexandria database"}, "ground_state": {"method": "r²SCAN", "program": "our DFT code", "energy_above_hull_meV_per_atom": 55, "magnetic_order": "antiferromagnetic"}, "notes_on_the_results": {"notes": ["Within 1.5 eV of the Fermi level the density of states, per eV and atom and averaged over about 0.1 eV, is highest (2.04) at +1.20 eV. Within 1.5 eV of the Fermi level it is lowest (0.66) at the lower end of that range.", "The remaining notes are on the crystal's structure and ground state.", "DFT often gives a metal weak moments that the real one lacks, so this one's may not be real.", "In its magnetic order, a distortion strains the crystal by up to 0.3% and shifts atoms by up to 0.07 Å, which is averaged out in the structure that is given."]}, "run_times": {"this_property": ["Our DFT code, r²SCAN single point with density of states, 3 runs (22 atoms, 294-point k-mesh for the density of states, spin-polarised): from 27 min (48 k-points) to 36 min (180 k-points) on 32 vCPUs, summing to 95 min.", "Of these, the runs added for the analysis of the shells (methods run: r²SCAN) used 33 vCPU-hours.", "Of these, the runs added for the analysis of the Fermi level (methods run: r²SCAN) used 17 vCPU-hours.", "A calculation may also rest on runs that weren't added for it."]}}